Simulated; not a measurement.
{"what": "Modifying a surface, as before an etch: O replaced by 2 F, on fluorinated bixbyite In₂O₃(111), with 3.4 bridging F per nm²", "coverage": "3 exchanges in the cell, which is 1.7 per nm², or 3 for each (1×1) cell of the unreconstructed face", "series": "The coverage changes, through 1, 2, 3, 4 and 6 in the cell.", "method": "Plane-wave PAW DFT in our DFT code, with a smooth cutoff centred on 570 eV, a Γ-centred 2×2 mesh, a dipole correction, and Gaussian smearing of 0.02 eV, extrapolated to zero. Slabs and gases were relaxed in r²SCAN+rVV10. RPBE, rev-vdW-DF2 and HSE06 are single points on the r²SCAN+rVV10 structures and lattice, and of those only rev-vdW-DF2 has dispersion. The cell keeps the untreated lattice, so a modified layer can be strained. Energies have no zero-point, thermal or spin–orbit terms, and none is a barrier. Each slab's energy had a search for lower electronic states, spin-polarised ones included (a lighter one in HSE06). Each gas is the lowest of a few shapes, in each functional's own lowest spin, which needn't be the measured ground state.", "starting_surface": "In₄₈F₁₂O₆₆, over 177.7 Å². The slab was cut from the bulk crystal, with 3 trilayers, of which the lowest is held. Some of the top layer's O were each exchanged for two F, at places that were sought with the learned potential PET-MAD and ranked in r²SCAN+rVV10. Its back has the same ending, which is held too.", "search": "Basin hopping with short anneals, on the learned potentials PET-MAD-XS and PET-MAD-S (1.6), which have no spin, tried 5,728 structures, with the added atoms on the surface, in its bonds and beneath it. From the lowest, 200 more were tried on another learned potential. The lowest structures from other starting surfaces were also tried here, first on a learned potential. The surface's own atoms could move, but none was added or lost beyond the exchange, which fixes only the net composition. A structure didn't count if a molecule had come off, if two like added atoms had bonded, if one lay among the held atoms, or if it stood over 6 Å above the starting top. DFT calculated 20 of them and relaxed 18, with PET-MAD-S choosing the optimiser's steps. The lowest in this cell needn't be the real surface's form, nor one that it can reach.", "known_errors": "This surface's values haven't been checked against measurements. On elemental metals, r²SCAN+rVV10 overbound 14 measured adatoms by a mean 12% of their bonds (0.41 eV), and RPBE erred by 5%. Against nine measured enthalpies of reactions among main-group gases, the bare electronic energies were off by a mean 2% (0.16 eV) in r²SCAN+rVV10, 8% in RPBE, 5% in rev-vdW-DF2 and 2% in HSE06. Against four of tungsten's fluorides, which also lack spin–orbit coupling, r²SCAN+rVV10 overbound by a mean 7% (0.9 eV). Removal energies haven't been checked against measurements, and aren't etch rates. They can jump by several eV between coverages, with how well the hole heals. Of about 1,600 whose remaining atoms another calculation also reached, a fifth were over 10% lower with the rest in its lowest known form. RPBE's removal energies can be far below the others'. In one test each on Si, TiN and HfO₂, relaxing the slabs in RPBE at its own volume raised them by 1, 5 and 19% (up to 0.65 eV), which closed under a fifth of that difference. A second search, twice as hard and from another seed, ended over 0.05 eV a cell above or below the first in 3 of 78 plain overlayers, and in 33 of 76 rebuilt layers. Those 33 differed by a median 3% of the mean reaction energy (0.04 eV), and four by over 10%. On the same structures and one k-point, VASP differed from our DFT code by a mean 0.7% in both 173 reaction energies (0.01 eV) and 100 removal energies (0.03 eV). Lower structures can still have been missed. A rebuilt layer's shift of levels depends on the structure that its search ended in, which all the methods share. In 76 such layers a second search moved it by a mean 22% (0.24 eV) in r²SCAN+rVV10, and by up to 2 eV, with a change of sign. It moved 78 plain overlayers' shifts by a mean 4%, and seven of those by 0.05 to 0.5 eV.", "lowest_structure_in_r²SCAN+rVV10": "Back bonds broken in the cell, besides those of the atoms that were exchanged: 0. Added atoms that lie beneath a neighbour: 2.", "reaction_energies_eV (negative is downhill)": [{"reaction": "O(surface) + 2 HF(g) → 2 F(surface) + H₂O(g)", "mean_from_the_starting_surface": {"r²SCAN+rVV10": -1.58, "RPBE": -0.84, "rev-vdW-DF2": -1.19, "HSE06": -1.22}, "methods_on_its_sign": "they agree", "mean_from_2_to_3_in_the_cell": {"r²SCAN+rVV10": -1.62, "RPBE": -0.97, "rev-vdW-DF2": -1.26, "HSE06": -1.29}}, {"reaction": "O(surface) + F₂(g) → 2 F(surface) + 1/2 O₂(g)", "mean_from_the_starting_surface": {"r²SCAN+rVV10": -4.72, "RPBE": -3.88, "rev-vdW-DF2": -4.19, "HSE06": -4.42}, "methods_on_its_sign": "they agree"}], "taking_off_an_atom": {"about": "The energy to take one atom of the surface into the gas, alone or with ligands from within 5 Å. PET-MAD-S ranked up to 12 unlike atoms that have enough within that reach, mostly with only their own and the nearest others, and DFT relaxed what the easiest of those left behind. That had no further search, so each value is an upper bound on its reaction's energy in this cell. A lone atom was taken from a modified site. Bonds and moves are net changes, since a like atom can drop into the hole. Only these products were tried.", "from_this_surface": [{"leaves_as": "InF₃(g)", "its_unpaired_electrons_in_r²SCAN+rVV10": 0, "energy_eV": {"r²SCAN+rVV10": 5.93, "RPBE": 3.04, "rev-vdW-DF2": 4.83, "HSE06": 4.43}, "methods_on_the_sign": "they agree", "bonds_cut": {"In–O": 3, "In–F": 4}, "its_ligands": "It had 3 of its 3 ligands already.", "atoms_tried": 12, "largest_move_of_the_rest_Å": 0.79}]}, "the_modified_layer": {"about": "All in r²SCAN+rVV10, as means over each group. For the surface's own atoms, two numbers are the values before and after the modification. Bonds are judged by distance. A back bond joins two of the starting surface's atoms, other than H and terminal groups, and counts as broken once it's 25% longer or another atom has gone into it. ICOHP (more negative for a stronger covalent bond, and not a bond energy) and the bond order ICOBI come from our DFT code's own, still provisional projection, and compare only between bonds of the same elements. Bader's charges are left out where their basins are in doubt. Löwdin's depend on the projection, and show only trends. The starting surface already has atoms like the added ones, so which count as added, here and in the structure, goes only by matching their places, and differs from the net change. That also counts any contact that has only slipped across our limit for a bond, with hardly a move.", "added_atoms": [{"atoms": "2 F, bonded to 2 In", "height_over_those_Å": 1.22, "Bader_charge_e": -0.77, "Löwdin_charge_e": -0.52, "F–In": {"length_Å": 2.207, "range_Å": [2.13, 2.26], "ICOHP_eV": -3.07, "ICOBI": 0.31}}, {"atoms": "2 F, bonded to 3 In, with at least one of those over 0.6 Å above it", "height_over_those_Å": -0.32, "Bader_charge_e": -0.8, "Löwdin_charge_e": -0.48, "F–In": {"length_Å": 2.258, "range_Å": [2.09, 2.56], "ICOHP_eV": -2.44, "ICOBI": 0.22}}, {"atoms": "1 F, bonded to 3 In", "height_over_those_Å": 0.44, "Bader_charge_e": -0.8, "Löwdin_charge_e": -0.47, "F–In": {"length_Å": 2.229, "range_Å": [2.13, 2.39], "ICOHP_eV": -2.57, "ICOBI": 0.23}}, {"atoms": "1 F, bonded to 3 In", "height_over_those_Å": 0.28, "Bader_charge_e": -0.78, "Löwdin_charge_e": -0.47, "F–In": {"length_Å": 2.239, "range_Å": [2.1, 2.5], "ICOHP_eV": -2.69, "ICOBI": 0.24}}], "net_change_in_the_count_of_F_atoms, by_their_bonds_to_atoms_other_than_H": {"F with 2": 3, "F with 3": 3}, "lowest_and_highest_added_atom_over_the_starting_top_Å": [-3.84, 0.22], "mean_distance_to_the_nearest_like_added_atom_Å": {"F": 3.42}, "the_surface's_atoms": [{"atoms": "10 In, bonded to 1 F of the added atoms", "rise_Å": 0.03, "Bader_charge_e": [1.95, 1.98], "change_of_Löwdin_charge_e": 0.03, "back_bonds_an_atom": {"before": 5.7, "kept": 5.0, "lost_in_the_exchange": 0.7}, "kept_back_bonds": {"to": "F, O", "length_Å": [2.188, 2.191], "ICOHP_eV": [-3.51, -3.58], "ICOBI": [0.423, 0.43]}}, {"atoms": "3 In, bonded to 2 F of the added atoms", "rise_Å": 0.11, "Bader_charge_e": [1.94, 2.04], "change_of_Löwdin_charge_e": 0.09, "back_bonds_an_atom": {"before": 5.3, "kept": 4.0, "lost_in_the_exchange": 1.3}, "kept_back_bonds": {"to": "F, O", "length_Å": [2.188, 2.176], "ICOHP_eV": [-3.53, -3.56], "ICOBI": [0.436, 0.431]}}], "broken_back_bonds_in_the_cell": 0}, "levels_eV": {"about": "The edges are the highest filled and lowest empty levels on the mesh, from the vacuum over the top face. The whole slab's are often states of its untreated back. They are a thin slab's, which may be surface states, and aren't the bulk's ionisation energy or electron affinity.", "edges": {"r²SCAN+rVV10": {"before": {"whole_slab": [-7.25, -5.48]}, "after": {"whole_slab": [-7.48, -5.64]}}, "HSE06": {"before": {"whole_slab": [-7.94, -5.2]}, "after": {"whole_slab": [-8.18, -5.38]}}}, "rise_of_the_vacuum_level_over_the_held_atoms'_potential": {"r²SCAN+rVV10": 0.23, "RPBE": 0.22, "rev-vdW-DF2": 0.21, "HSE06": 0.25}}, "other_structures": {"others_that_r²SCAN+rVV10_relaxed_to_within_0.01_to_0.2_eV_a_cell": 6, "some_with_other_sites_or_bonds (which needn't be the next lowest)": [{"r²SCAN+rVV10_energy_above_this_one_eV_a_cell": 0.06, "added_atoms": "4 F bonded to 2 In; 1 F bonded to 2 In, with at least one of those over 0.6 Å above it; 1 F bonded to 3 In, with at least one of those over 0.6 Å above it. Broken bonds of the surface's own: 5. New ones: 5."}, {"r²SCAN+rVV10_energy_above_this_one_eV_a_cell": 0.29, "added_atoms": "5 F bonded to 2 In; 1 F bonded to 3 In. Broken bonds of the surface's own: 0."}]}, "structure": {"about": "Relaxed in r²SCAN+rVV10, in Cartesian Å, and without its 34 deepest atoms.", "cell": [[14.324, 0.0, 0.0], [-7.162, 12.405, 0.0], [0.0, 0.0, 28.0]], "added": ["F 4.42 4.69 10.86", "F 0.24 8.01 10.30", "F 6.74 4.51 9.77", "F 5.28 6.61 8.91", "F 9.29 0.53 8.23", "F 3.73 6.55 6.80"], "others": ["F -4.07 8.27 10.59", "F 1.94 12.11 10.55", "F 1.65 4.89 10.53", "F 5.54 11.77 10.50", "F -5.53 11.47 10.33", "F 0.05 1.94 10.30", "O 6.97 8.37 10.09", "O 3.55 8.17 10.03", "O 3.59 1.85 9.96", "O 9.16 5.22 9.90", "O 10.76 2.27 9.83", "O 7.12 1.98 9.82", "O -1.84 11.61 9.78", "O -1.93 5.10 9.76", "In 3.33 6.06 9.66", "In 8.86 3.18 9.55", "In 5.20 3.11 9.53", "In 10.95 0.16 9.50", "In 8.74 9.39 9.44", "In 7.47 6.45 9.38", "In 1.86 2.97 9.37", "In 0.10 12.38 9.34", "In -3.57 6.44 9.31", "In 14.30 0.02 9.18", "In 5.25 9.16 9.15", "In -0.23 6.13 9.13", "In 1.89 8.97 9.12", "In -3.70 12.34 9.09", "In -1.73 3.12 9.07", "In -1.76 9.67 9.02", "O 0.35 10.33 8.75", "O -1.91 7.64 8.70", "O 3.68 10.62 8.61", "O 1.67 6.82 8.54", "O 3.37 4.24 8.51", "O -3.89 10.25 8.49", "O 0.24 3.92 8.43", "O 9.08 7.60 8.41", "O 7.11 10.49 8.34", "O 12.64 0.99 8.29", "O 1.63 0.97 8.27", "O 5.55 3.04 7.43", "O 8.86 3.20 7.43", "O 7.16 6.03 7.32", "O 6.92 0.14 7.14", "O 10.81 5.92 7.11", "O 5.17 8.97 6.96", "O -3.27 12.39 6.92", "O 12.36 3.39 6.90", "O 1.86 9.04 6.84", "O -0.35 6.25 6.81", "O -1.60 9.57 6.79", "In 3.80 4.18 6.49", "In 0.27 10.52 6.48", "In -2.06 7.40 6.48", "In 8.96 6.97 6.43", "In 7.15 4.12 6.42", "In 1.65 6.96 6.41", "In 3.56 10.32 6.39", "In 8.72 1.22 6.35", "In -0.03 4.16 6.31", "In -3.57 10.34 6.31", "In 5.39 1.30 6.22", "In 10.47 4.03 6.21", "In 6.87 10.19 6.21", "In 5.71 7.07 6.19", "In 12.53 1.35 6.15", "In 2.03 0.85 6.14", "O 5.24 11.63 5.85", "O -5.57 11.13 5.84", "O 0.28 2.03 5.82", "O 1.95 4.90 5.72", "O 1.97 11.65 5.70", "O -3.89 8.30 5.69", "O 3.47 2.34 5.54", "O 7.48 8.24 5.53", "O 10.54 1.84 5.52", "O 5.42 4.97 5.38", "O 8.72 5.15 5.32", "O 7.25 2.29 5.32", "O -1.67 7.31 4.32", "O 0.00 10.19 4.32", "O 1.66 7.31 4.32", "O 11.00 4.18 4.20", "O 5.28 0.78 4.20", "O 5.20 7.44 4.20", "O -0.25 4.36 4.11", "O -3.26 10.43 4.11", "O 3.50 10.01 4.11"]}, "run_times": ["r²SCAN+rVV10 relaxation of the starting surface in our DFT code, with other functionals' single points (126 atoms): 1,311 s on 16 vCPUs (AMD EPYC).", "r²SCAN+rVV10 relaxations of a gas in our DFT code, with other functionals' single points, 5 runs (2 to 4 atoms): 143 to 1,851 s each on 8 vCPUs (AMD EPYC, Intel Xeon).", "relaxations with the treatment undone, on the learned potential PET-MAD-S (1.6): 127 s on 16 vCPUs (Intel Xeon).", "HSE06 single points in our DFT code, from r²SCAN+rVV10's states, 2 runs (126 to 129 atoms): 50 to 74 s each on one H200.", "basin hopping on the learned potentials PET-MAD-XS and PET-MAD-S (1.6), 2 runs (129 atoms): 2,349 to 2,493 s each on 16 vCPUs (AMD EPYC).", "random changes to structures, with no calculation: 9 s on 4 vCPUs (AMD EPYC).", "relaxations with a learned potential, and not DFT, 3 runs (129 atoms): 1 to 30 s each on one shared H100.", "r²SCAN+rVV10 relaxations of a coverage's candidates in our DFT code, with other functionals' single points, 2 runs (129 atoms): 1,341 to 6,293 s each on 16 vCPUs (AMD EPYC, Intel Xeon).", "r²SCAN+rVV10 relaxations of the surfaces that products leave behind, in our DFT code, with other functionals' single points (125 atoms): 2,155 s on 16 vCPUs (Intel Xeon)."]}